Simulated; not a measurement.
{"formula": "Tb2Os3Si5", "space_group": "P4/mnc", "property": "relaxed structure and formation energy", "method": {"name": "r²SCAN", "program": "our DFT code", "known_error": "On compounds of trivalent lanthanides with 4f in the core in our tests, it missed measured volumes by 1.5% and five formation enthalpies by 0.1 eV per atom on average. Its competing phases and elements may have used any of our builds. Put on one zero, their energies agreed within 0.13 meV per atom in nine of ten, but about one magnetic run in fifty ended in another state."}, "notes": ["A learned potential took the relaxation's first steps, and DFT finished it. No distortion of lower symmetry was looked for, except any that an order of spins or orbitals brings, so the crystal may be unstable against one.", "The values with spin–orbit coupling rest on a further run, with no atom moved. All the others leave it out. The coupling's change in the states at the Fermi level is from a coarse mesh of k-points, which in our tests left it up to 0.06 per eV per atom off.", "The hull is built from a list of measured and predicted phases of these elements, in the same method. Most of those were relaxed by a learned potential and then loosely by DFT, which in a few left the potential's cell as it was.", "The states at the Fermi level are averaged over about 0.1 eV.", "A label such as Os1 counts that element's sites, in the structure's order.", "The formation energy is relative to hcp Tb (taken without spin, though weak 5d moments would lower that metal by about 20 meV per atom in r²SCAN with 4f frozen), hcp Os and diamond Si.", "Tb is calculated as trivalent, with its 4f electrons held in the core, so their moment and levels are left out. Its PAW file is pslibrary's, regenerated with an added f projector that was set by agreement with VASP.", "Holding 4f in the core leaves false steps in formation energy from one lanthanide to the next. The energy above the hull mostly cancels these steps. A frozen 4f shell overstates the lanthanides' contraction.", "Its values with spin–orbit coupling are our DFT code's without it, plus the changes that VASP finds in r²SCAN, since our DFT code can't add it with our PAW files that hold 4f electrons in the core."], "caution": "Some of these results are doubtful; see the notes after them.", "values": {"formation_energy_eV_per_atom": -0.793, "energy_above_hull_meV_per_atom": 0, "band_gap_eV": 0.0, "states_at_fermi_level_per_eV_per_atom": 0.26, "unenhanced_sommerfeld_coefficient_mJ_per_K2_per_mol_of_atoms": 0.61, "density_g_per_cm3": 10.51, "volume_Å3_per_atom": 16.25, "magnetic_order_without_4f_moments": "none", "formation_energy_with_spin_orbit_eV_per_atom": -0.784, "band_gap_with_spin_orbit_eV": 0.0, "states_at_fermi_level_with_spin_orbit_per_eV_per_atom": 0.29, "dimensions_of_bonding": 3, "is_polar": false, "nearest_neighbours_Å": {"Os–Si": 2.4, "Tb–Si": 2.81}, "neighbours": {"Tb": "9 Si at 2.81 to 3.16 Å, 7 Os at 3.17 to 3.67 Å and 2 Tb at 3.72 Å", "Os1": "6 Si (4 at 2.40 and 2 at 2.61 Å), 2 Os at 2.84 Å and 4 Tb at 3.26 Å", "Os2": "6 Si (3 at 2.45, 1 at 2.47 and 2 at 2.48 Å), 2 Os at 2.92 Å and 3 Tb (2 at 3.17 and 1 at 3.47 Å)", "Si1": "4 Os at 2.48 Å, 2 Si at 2.73 and 2.95 Å and 4 Tb at 3.02 Å", "Si2": "3 Os (2 at 2.45 and 1 at 2.61 Å), 4 Si (2 at 2.55 and 2 at 2.84 Å) and 4 Tb (2 at 3.13 and 2 at 3.16 Å)", "Si3": "4 Os (2 at 2.40, 1 at 2.45 and 1 at 2.47 Å), 2 Si at 2.55 Å and 3 Tb (1 at 2.81 and 2 at 3.02 Å)"}, "lowest_mixture_of_other_formulas": [{"formula": "TbOsSi2", "space_group": "P2_1/m", "share_of_atoms": 0.6, "formation_energy_eV_per_atom": -0.816, "structure_is_by_analogy": true}, {"formula": "TbOs2Si2", "space_group": "I4/mmm", "share_of_atoms": 0.25, "formation_energy_eV_per_atom": -0.796, "structure_is_from": "the Materials Project"}, {"formula": "OsSi2", "space_group": "Cmce", "share_of_atoms": 0.15, "formation_energy_eV_per_atom": -0.479, "structure_is_from": "the Materials Project"}], "energy_above_that_mixture_meV_per_atom": -33}, "structure": {"cell": {"a": 10.698, "c": 5.679}, "sites": [["Tb", "8h", 0.0715, 0.2356, 0], ["Os", "4d", 0, 0.5, 0.25], ["Os", "8h", 0.3539, 0.6262, 0], ["Si", "4e", 0, 0, 0.2598], ["Si", "8g", 0.1727, 0.6727, 0.25], ["Si", "8h", 0.1795, 0.4752, 0]], "relaxed_in": "r²SCAN", "before_relaxation": {"source": "a calculated one from the Materials Project", "space_group": "P4/mnc", "cell": {"a": 10.698, "c": 5.686}, "sites": [["Tb", "8h", 0.0715, 0.2356, 0], ["Os", "4d", 0, 0.5, 0.25], ["Os", "8h", 0.3537, 0.6265, 0], ["Si", "4e", 0, 0, 0.2603], ["Si", "8g", 0.1726, 0.6726, 0.25], ["Si", "8h", 0.1795, 0.475, 0]]}}, "notes_on_the_results": {"notes": ["Learned potentials relaxed some other structures of this formula and put them higher, and DFT didn't calculate them, so one may still be lower. The nearest is in space group Ibam, and is estimated to lie about 10 meV per atom higher.", "The relaxed crystal is itself among the listed phases, one from the Materials Project, and the Materials Project or the COD lists a sample in its space group.", "No lower state came from starting with parallel or opposed spins."]}, "run_times": {"relaxation_and_ground_state": ["The learned potential PET-OMat, first guess at the structure, which DFT may not use (40 atoms): 9 s on 4 vCPUs (Intel Xeon).", "Our DFT code, r²SCAN single point (40 atoms, 16 k-points, spin-polarised): 84 s on 4 vCPUs (AMD EPYC).", "Our DFT code, r²SCAN single point, 11 runs: from 8 s (40 atoms, 54 k-points, light settings) to 71 s (80 atoms, 36 k-points, spin-polarised, light settings) on 16 vCPUs, summing to 4.8 min.", "Our DFT code, r²SCAN relaxation (40 atoms, 72 k-points, 6 steps): 27 s on 16 vCPUs (AMD EPYC).", "Our DFT code, r²SCAN single point with band energies (40 atoms, 72 k-points, bands at 56 k-points): 35 s on 16 vCPUs (AMD EPYC)."]}}